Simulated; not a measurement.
{"formula": "C6H7NO2", "space_group": "P-1", "property": "electric field gradients and quadrupole couplings", "method": {"name": "r²SCAN+rVV10", "program": "dft", "known_error": "In our tests on 74 crystals, 83 quadrupole couplings of various elements lay typically 10% from the measured ones, and within 25% four times in five, though small ones can be far off."}, "notes": ["The gradients are for atoms at rest. Vzz is the tensor's principal value of largest size. A coupling is the size of eQVzz/h, for the isotope's tabulated quadrupole moment Q (Stone, IAEA, INDC(NDS)-0833, 2021). A site's number counts its element's sites in the structure's order.", "Our tests had no ²H, and no ¹⁴N in a molecule. Where water or a CH₃, NH₃ or NH₄ group turns, a measured coupling is an average, and can be far smaller.", "The remaining notes are on the crystal's structure and ground state.", "In a crystal of molecules, the gap in r²SCAN+rVV10 was typically 35 to 45% narrower than by G₀W₀ in our tests."], "caution": "Some of these results are doubtful; see the notes after them.", "values": {"sites": {"C1": {"Vzz_1e21_V_per_m2": 2.86, "asymmetry": 0.05}, "C2": {"Vzz_1e21_V_per_m2": 3.02, "asymmetry": 0.66}, "C3": {"Vzz_1e21_V_per_m2": -3.31, "asymmetry": 0.79}, "C4": {"Vzz_1e21_V_per_m2": 3.74, "asymmetry": 0.19}, "C5": {"Vzz_1e21_V_per_m2": 2.88, "asymmetry": 0.08}, "C6": {"Vzz_1e21_V_per_m2": 3.14, "asymmetry": 0.71}, "H1": {"Vzz_1e21_V_per_m2": 2.78, "asymmetry": 0.07, "isotope": "2H", "quadrupole_coupling_size_MHz": 0.192, "highest_NQR_line_MHz": 0.148}, "H2": {"Vzz_1e21_V_per_m2": 2.85, "asymmetry": 0.06, "isotope": "2H", "quadrupole_coupling_size_MHz": 0.197, "highest_NQR_line_MHz": 0.15}, "H3": {"Vzz_1e21_V_per_m2": 3.04, "asymmetry": 0.17, "isotope": "2H", "quadrupole_coupling_size_MHz": 0.21, "highest_NQR_line_MHz": 0.167}, "H4": {"Vzz_1e21_V_per_m2": 2.52, "asymmetry": 0.03, "isotope": "2H", "quadrupole_coupling_size_MHz": 0.174, "highest_NQR_line_MHz": 0.132}, "H5": {"Vzz_1e21_V_per_m2": 2.16, "asymmetry": 0.22, "isotope": "2H", "quadrupole_coupling_size_MHz": 0.149, "highest_NQR_line_MHz": 0.12}, "H6": {"Vzz_1e21_V_per_m2": 2.71, "asymmetry": 0.08, "isotope": "2H", "quadrupole_coupling_size_MHz": 0.187, "highest_NQR_line_MHz": 0.144}, "H7": {"Vzz_1e21_V_per_m2": 2.92, "asymmetry": 0.05, "isotope": "2H", "quadrupole_coupling_size_MHz": 0.202, "highest_NQR_line_MHz": 0.154}, "O1": {"Vzz_1e21_V_per_m2": 15.5, "asymmetry": 0.95, "isotope": "17O", "quadrupole_coupling_size_MHz": 9.62, "highest_NQR_line_MHz": 2.57}, "O2": {"Vzz_1e21_V_per_m2": 14.6, "asymmetry": 0.85, "isotope": "17O", "quadrupole_coupling_size_MHz": 9.05, "highest_NQR_line_MHz": 2.45}, "N": {"Vzz_1e21_V_per_m2": -8.28, "asymmetry": 0.24, "Vzz_axis": "at 59° to its shortest bond (to C)", "isotope": "14N", "quadrupole_coupling_size_MHz": 4.09, "highest_NQR_line_MHz": 3.32}}}, "structure": {"cell": {"a": 6.229, "b": 6.771, "c": 7.525, "alpha": 84.8, "beta": 69.85, "gamma": 66.7}, "sites": [["C", "2i", 0.0315, 0.2066, 0.1704], ["C", "2i", 0.0675, 0.2247, 0.9781], ["C", "2i", 0.1775, 0.1991, 0.4464], ["C", "2i", 0.2032, 0.226, 0.2391], ["C", "2i", 0.4041, 0.2631, 0.1103], ["C", "2i", 0.428, 0.2753, 0.9202], ["H", "2i", 0.0627, 0.7869, 0.082], ["H", "2i", 0.1285, 0.8208, 0.7335], ["H", "2i", 0.1603, 0.5871, 0.4583], ["H", "2i", 0.2675, 0.0268, 0.4672], ["H", "2i", 0.2879, 0.2892, 0.6295], ["H", "2i", 0.4142, 0.7017, 0.1846], ["H", "2i", 0.4597, 0.719, 0.8413], ["O", "2i", 0.0706, 0.7388, 0.4352], ["O", "2i", 0.2978, 0.3148, 0.4924], ["N", "2i", 0.2627, 0.2565, 0.8544]], "relaxed_in": "r²SCAN+rVV10", "starting_structure": "a measured one from the Crystallography Open Database"}, "ground_state": {"method": "r²SCAN+rVV10", "program": "dft", "energy_above_hull_meV_per_atom": 205, "magnetic_order": "none"}, "notes_on_the_results": {"notes": ["By Löwdin's projections, N's p orbital along the axis of Vzz holds 1.55 electrons, and the two across it 1.17 each on average. These counts move charge from anions to cations, so they compare only between sites with like neighbours, and to about 0.03 electron. They can explain a change of tens of percent in a gradient, but no smaller one.", "Where the asymmetry is near 1, Vzz's sign and axis say little.", "The remaining notes are on the crystal's structure and ground state.", "Its volume ends 5% smaller than in the measured structure from which it began. The calculation leaves out thermal and zero-point expansion.", "Another structure of this formula, a measured one (COD 2238639) in space group P2_1/c, made of separate C₆H₇O₂N molecules whose atoms are bonded differently, lies 73 meV per atom below the crystal."]}, "run_times": {"this_property": ["r²SCAN+rVV10 single point with electric field gradients (32 atoms, 168 k-points): 13 s on 16 vCPUs (Intel Xeon).", "r²SCAN+rVV10 single point (32 atoms, 168 k-points): 9 s on 16 vCPUs (AMD EPYC).", "Together these used 5.9 vCPU-minutes."]}}